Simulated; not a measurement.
{"formula": "Cu5Si2S7", "space_group": "Cc", "property": "vacancy", "of": {"defect": "Cu vacancy", "site": ["Cu", "4a", 0.2147, 0.3355, 0.0727], "charge": 0}, "method": {"name": "r²SCAN supercell, relaxed in a fixed cell", "program": "dft", "known_error": "In 25 pure metals the vacancy's energy was 0.3 eV from the measured one on average and up to 1.1 eV off; no alloy or metallic compound was checked, and of magnetic compounds only two oxides, whose O vacancies were 0.3 and 0.9 eV too high."}, "notes": ["It is in a supercell of 84 atoms that repeats every 9.5 Å.", "In the compound the chemical potential of Cu is at most its element's, and wherever it is lower, the vacancy costs less by as much.", "An element's sites are numbered in the order in which the structure lists them.", "The remaining notes are on the crystal's structure and ground state.", "A real form can lie above another if it is made at high pressure or temperature. DFT can also misrank two forms, as r²SCAN puts rutile above anatase, and hcp Co above bcc."], "caution": "The crystal's structure or ground state is in some doubt; see the notes after the results.", "structure": {"cell": {"a": 16.249, "b": 6.304, "c": 9.544, "beta": 92.19}, "sites": [["Cu", "4a", 0, 0.1464, 0], ["Cu", "4a", 0.0682, 0.3261, 0.3533], ["Cu", "4a", 0.2147, 0.3355, 0.0727], ["Cu", "4a", 0.2846, 0.1762, 0.4361], ["Cu", "4a", 0.4292, 0.1718, 0.1474], ["Si", "4a", 0.1395, 0.1713, 0.7077], ["Si", "4a", 0.3554, 0.3356, 0.7755], ["S", "4a", 0.0391, 0.3266, 0.802], ["S", "4a", 0.1076, 0.1491, 0.1593], ["S", "4a", 0.171, 0.3302, 0.5215], ["S", "4a", 0.2475, 0.1695, 0.8631], ["S", "4a", 0.3195, 0.3443, 0.2348], ["S", "4a", 0.3915, 0.1692, 0.5934], ["S", "4a", 0.4516, 0.3204, 0.9339]], "relaxed_in": "r²SCAN", "starting_structure": "a measured one from the Crystallography Open Database"}, "values": {"formation_energy_with_its_atom_put_in_its_element_eV": 0.87, "the_same_with_no_atom_moved_eV": 1.02, "element_as": "fcc Cu (space group Fm-3m)", "change_of_net_moment_muB": 0.0}, "ground_state": {"method": "r²SCAN", "program": "dft", "energy_above_hull_meV_per_atom": 8, "magnetic_order": "none"}, "notes_on_the_results": {"notes": ["Of the sites that DFT relaxed, the cheapest is Cu3.", "Relaxing moves the nearest atoms: 4 S by between 0.10 Å inwards and 0.02 Å outwards.", "A learned potential (PET-OMat) gave DFT its first guesses, and found no other low minimum by pushing the atoms around this vacancy. Also relaxed: Cu4, 0.02 eV higher (its largest move is S's 0.10 Å); Cu5, 0.18 eV higher (its largest move is S's 0.10 Å); Cu1, 0.20 eV higher (its largest move is S's 0.08 Å); Cu2, 0.21 eV higher. Part of that comparison is only on the relaxation's coarser k-points.", "The remaining notes are on the crystal's structure and ground state.", "The crystal lies 8 meV per atom above another structure of this formula, one built by analogy with a form of Cu₅Sn₂S₇, in space group C2.", "The ground state's Fermi level lies about 0.2 eV below a gap of about 2.1 eV, with 2 holes between them for every 28 atoms."]}, "run_times": {"this_property": ["The learned potential PET-OMat, relaxations of a supercell with a vacancy (83 atoms, 5 defect positions): 89 s on 16 vCPUs (AMD EPYC).", "r²SCAN relaxation in a fixed cell, 6 runs (12 k-points, 4 steps): from 55 s to 1.7 min (both of those: 83 atoms) on 16 vCPUs (AMD EPYC), summing to 7.0 min.", "r²SCAN single point, 18 runs: from 42 s (83 atoms, 12 k-points) to 4.1 min (83 atoms, 90 k-points) on 16 vCPUs (AMD EPYC), summing to 30 min.", "r²SCAN single point (28 atoms, 36 k-points): 32 s on 4 vCPUs (AMD EPYC).", "Together these used 10 vCPU-hours.", "Its runs, timed or not, include those on the perfect crystal, but not any shared ones behind its element's energy."]}}